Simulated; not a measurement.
{"reaction": "TeCl(NMe2) → TeCl + NMe2", "what": "Loss of NMe2 from chloro(dimethylamido)tellurium as a radical, in the gas", "ligands": {"NMe2": "dimethylamido"}, "about": "Each species is calculated as one uncharged molecule in vacuum, in its lowest form found, whatever its form in a real solid, liquid or vapour. Molecules are chosen to fill series, and some have never been made.", "series": ["Loss of NMe2 from MCl(NMe2) as a radical, in the gas", "Loss of X from TeClX as a radical, in the gas", "Loss of NMe2 from Te(NMe2)Z as a radical, in the gas"], "method": {"program": "The DFT code, in Gaussian basis sets, with all electrons and scalar relativity (X2C).", "structures": "Shapes, conformers and spins were searched with the learned potential OrbMol-v2. The lowest few of each spin were then relaxed in PBE0-D3(BJ), which also gave the harmonic vibrations. That used x2c-TZVPPall on C and H, and the energies' basis on other atoms.", "energies": "Single points on those structures, each with a search for lower electronic states, in x2c-TZVPPall (quadruple zeta from K on) with added diffuse functions, and with no counterpoise correction. Open shells are unrestricted, and so is a singlet where that lowers it. Each species has the spin that is lowest in ωB97M-V, which is the main method. ωB97M(2) is a double hybrid.", "CCSD(T)": "On restricted Hartree–Fock orbitals, in x2c-TZVPPall, plus MP2's change on going to x2c-QZVPPall with added diffuse functions. Hf to Hg instead have cc-pwCVTZ-PP and cc-pwCVQZ-PP, with core potentials. The valence is correlated, with any shells just under it, and the rest is frozen. It isn't extrapolated to a complete basis.", "thermal_terms": "An ideal gas at 1 bar, of rigid rotors with PBE0-D3(BJ)'s unscaled harmonic vibrations. The entropy of modes under about 100 cm⁻¹ is damped by Grimme's formula. Only one conformer counts, so entropies and free energies of floppy molecules are rough. All the methods share these terms, and the spin–orbit shift.", "charges_and_bond_orders": "Intrinsic charges and spin populations come from the DFT code's own form of intrinsic atomic orbitals, and bond orders are Wiberg–Mayer indices in similar orbitals.", "spin_orbit_coupling": "Its shift is that of self-consistent two-component PBE0, in a triple-zeta basis with spin–orbit core potentials on heavy atoms. A light degenerate radical has its first-order lowering instead, and a free F, Cl or Br atom has its hydride's shift plus that lowering (an atom's from the DFT code's built-in PBE atom)."}, "check_against_measurements": "This reaction counts as unchecked, as the check had too few cases like it. On 36 measured main-group bond enthalpies (nearly all to H, halogens or alkyls, and none of them to Ga or In), ωB97M-V is off by a mean of 10 kJ/mol (3.1%), and passes the marks that were set beforehand.", "check_of_the_search": "Of 139 random reactions that were searched again, with 2.5 times the effort and other random starts, 0 of 263 species and 2 of 32 saddles came out over 4 kJ/mol lower. The largest fall in a barrier was 41 kJ/mol (13%). The reaction enthalpies moved by a mean of 0.1 kJ/mol (0.04%). That leaves out 1 whose repeat hadn't ended.", "doubts": ["TeCl has a degenerate ground state, whose spin–orbit lowering (about 22 kJ/mol to first order) is treated only roughly, and may be missed in part or wholly. Every method shares that error."], "products_less_reactants": {"enthalpy_at_298_K_kJ_per_mol": {"ωB97M-V": 188.4, "PBE0-D3(BJ)": 187.6, "r²SCAN-D4": 176.9, "ωB97M(2)": 204.2, "CCSD(T)": 200.2}, "agreement": "The 5 values agree on its sign. They span 27 kJ/mol, or 15% of ωB97M-V's.", "its_parts_kJ_per_mol": {"ωB97M-V electronic energy": 225.0, "spin–orbit shift": -25.7, "PBE0-D3(BJ) zero-point energy": -13.4, "heating to 298 K": 2.5}, "PBE0-D3(BJ)_entropy_at_298_K_J_per_mol_K": 167, "ωB97M-V_Gibbs_energy_at_1_bar_kJ_per_mol": {"298 K": 139, "500 K": 105, "700 K": 71}, "D3(BJ)_dispersion's_part_of_PBE0's_value_kJ_per_mol": 12.7}, "the_broken_bond_in_PBE0-D3(BJ)": {"ligand": "NMe2", "distances_Å": {"Te–N": 1.965}, "bond_order": 1.02, "relaxed_force_constant_N_per_m": 306, "ligand's_intrinsic_charge_e": -0.2, "ligand's_Bader_charge_e": -0.37, "electronic_energy_to_part_the_unrelaxed_fragments_kJ_per_mol": 229, "their_relaxation_afterwards_kJ_per_mol": {"the rest": -3, "the ligand": -3}}, "ceilings_on_the_rate": {"method": "A rough ceiling, as no path was searched: the equilibrium constant, times the rate at which the two products would rejoin if every collision of hard spheres 5 Å across did so, and at most kT/h. A barrier to rejoining, a change of spin or the need to line up makes the real rate lower, perhaps by powers of ten. It's the forward rate alone, in the high-pressure limit, so a small molecule at a reactor's pressure can be far slower, and a surface far faster. The rates aren't checked against measurements, and an error of 10 kJ/mol changes one 8-fold at 300 °C. The methods share their entropies, whose error can be tenfold too, and isn't in the spread.", "200 °C": {"log10_of_the_rate_per_s": {"ωB97M-V": -2.2, "PBE0-D3(BJ)": -2.1, "r²SCAN-D4": -1.0, "ωB97M(2)": -4.0, "CCSD(T)": -3.5}, "spread_across_methods_in_powers_of_ten": 3.0, "in_ωB97M-V": {"set_by": "the products' parting", "ΔH_kJ_per_mol": 187, "log10_of_the_prefactor_of_exp(−ΔH/RT)_per_s": 18.5}}, "300 °C": {"log10_of_the_rate_per_s": {"ωB97M-V": 1.4, "PBE0-D3(BJ)": 1.4, "r²SCAN-D4": 2.4, "ωB97M(2)": -0.1, "CCSD(T)": 0.3}, "spread_across_methods_in_powers_of_ten": 2.5, "in_ωB97M-V": {"set_by": "the products' parting", "ΔH_kJ_per_mol": 187, "log10_of_the_prefactor_of_exp(−ΔH/RT)_per_s": 18.4}}, "400 °C": {"log10_of_the_rate_per_s": {"ωB97M-V": 3.9, "PBE0-D3(BJ)": 3.9, "r²SCAN-D4": 4.8, "ωB97M(2)": 2.6, "CCSD(T)": 3.0}, "spread_across_methods_in_powers_of_ten": 2.1, "in_ωB97M-V": {"set_by": "the products' parting", "ΔH_kJ_per_mol": 186, "log10_of_the_prefactor_of_exp(−ΔH/RT)_per_s": 18.3}}}, "species": [{"species": "TeCl(NMe2)", "name": "chloro(dimethylamido)tellurium", "formula": "C2H6ClNTe", "spin": "singlet", "starts_relaxed": {"by the learned potential": 24, "by DFT, until clearly higher": 1}, "in_PBE0-D3(BJ)": {"bonds_to_the_centre": [{"ligand": "Cl", "count": 1, "distances_Å": {"Te–Cl": 2.381}, "bond_order": 0.76, "relaxed_force_constant_N_per_m": 182, "ligand's_intrinsic_charge_e": -0.39}, {"ligand": "NMe2", "count": 1, "distances_Å": {"Te–N": 1.965}, "bond_order": 1.02, "relaxed_force_constant_N_per_m": 306, "ligand's_intrinsic_charge_e": -0.2}], "angles_degrees": {"Cl–Te–N": [102]}, "centre's_charge_e": {"intrinsic": 0.59, "Bader": 0.89}, "dipole_moment_D": 2.7, "highest_filled_level_eV": -6.23, "orbital_gap_eV": 4.3, "zero_point_energy_kJ_per_mol": 218.5, "entropy_at_298_K_J_per_mol_K": 365, "strongest_harmonic_infrared_bands_[cm⁻¹,km/mol]": [[994, 67], [1226, 31], [1481, 24], [3007, 107], [3068, 54]], "atoms_Å": "Te 0.000 0.000 0.000; Cl -0.337 2.313 -0.453; C 0.643 -0.632 -2.813; N -0.339 -0.806 -1.760; C -1.700 -0.858 -2.258; H 1.649 -0.658 -2.398; H 0.510 0.317 -3.347; H 0.541 -1.446 -3.537; H -1.785 -1.671 -2.985; H -1.993 0.075 -2.754; H -2.392 -1.048 -1.440"}}, {"species": "TeCl", "name": "tellurium monochloride", "formula": "ClTe", "spin": "doublet", "⟨S²⟩_in_ωB97M-V": 0.753, "starts_relaxed": {"by the learned potential": 8, "by DFT, until clearly higher": 1}, "in_PBE0-D3(BJ)": {"bonds_to_the_centre": [{"ligand": "Cl", "count": 1, "distances_Å": {"Te–Cl": 2.31}, "bond_order": 1.04, "relaxed_force_constant_N_per_m": 254, "ligand's_intrinsic_charge_e": -0.27}], "centre's_charge_e": {"intrinsic": 0.27, "Bader": 0.44}, "centre's_intrinsic_spin_population": 0.92, "dipole_moment_D": 1.35, "highest_filled_level_eV": -6.43, "orbital_gap_eV": 2.1, "zero_point_energy_kJ_per_mol": 2.4, "entropy_at_298_K_J_per_mol_K": 253, "strongest_harmonic_infrared_bands_[cm⁻¹,km/mol]": [[394, 27]], "atoms_Å": "Te 0.000 0.000 0.000; Cl -0.025 -2.109 0.943"}}, {"species": "NMe2", "name": "dimethylaminyl radical", "formula": "C2H6N", "smiles": "C[N]C", "spin": "doublet", "⟨S²⟩_in_ωB97M-V": 0.754}], "run_times": ["search over shapes, conformers and spins, with the learned potential OrbMol-v2, 3 runs (2 to 11 atoms): 8 to 29 s each on 4 vCPUs (AMD EPYC).", "PBE0-D3(BJ) relaxations and vibrations, in the DFT code, 3 runs (2 to 11 atoms): 16 to 207 s each on 4 vCPUs (AMD EPYC).", "single points in four functionals, with PBE0's charges and bond orders, in the DFT code, 3 runs (2 to 11 atoms): 31 to 155 s each on 4 vCPUs (AMD EPYC).", "PBE0 single points without and with spin–orbit coupling, in the DFT code, 3 runs (2 to 11 atoms): 12 to 23 s each on 4 vCPUs (AMD EPYC).", "CCSD(T) in a triple-zeta basis, and MP2 in a quadruple-zeta one, in the DFT code (11 atoms): 54 s on 16 vCPUs (AMD EPYC).", "CCSD(T) in a triple-zeta basis, and MP2 in a quadruple-zeta one, in the DFT code (2 atoms): 16 s on 4 vCPUs (AMD EPYC).", "CCSD(T) in a triple-zeta basis, and MP2 in a quadruple-zeta one, in the DFT code (9 atoms): 28 s on 8 vCPUs (AMD EPYC).", "PBE0-D3(BJ) single points of the two unrelaxed fragments, in the DFT code (2 atoms): 8 s on 4 vCPUs (AMD EPYC)."]}